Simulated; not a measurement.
{"fragment": "MoCl", "formula": "MoCl", "covered_by": "I*, 7 in the cell, or 6.2 a nm²", "face": "Mo(110)", "about": "Part of a network of reactions for the thermal atomic layer deposition of Mo on itself. The slab was cut from the crystal at rev-vdW-DF2's lattice (a = 3.149 Å), and is 6.7 Å thick, with its lowest 50% of atoms held. In rev-vdW-DF2's tests of this slab with Cl, CO and an adatom, a finer k-mesh than the energies' moved an energy of adsorption by up to 0.03 eV (1.5%), a wider cell (where the site was the same) by 0.02 eV (0.8%), and more held layers by 0.02 eV (0.9%), where the percentages are of those energies' mean size. ", "method": "Plane-wave PAW DFT in our DFT code. rev-vdW-DF2 made the structures and vibrations, from starts that learned potentials proposed, and r²SCAN+rVV10, optB88-vdW and RPBE are single points on those structures. optB88-vdW is close kin to rev-vdW-DF2, so their agreement shows little. RPBE has no dispersion, so it binds large fragments too weakly, to the slab and to each other. A star marks what is adsorbed. Energies are electronic, with no zero-point energy unless they say so. PET-MAD ran with D3 dispersion. The slab is Mo64, with its lowest 32 atoms held, in a cell of 1.12 nm² by 25 Å, with a dipole correction. Its k-mesh is 2×2 shifted for structures and 3×3 for energies, which are extrapolated from a Gaussian smearing of 0.2 eV. Each energy had a search for lower electronic states. rev-vdW-DF2's also tested for a magnet, and the other methods have spin only where it found one. In a bond or a structure the slab's atoms are marked (s) and the layer's (l), and z is from the slab's highest atom under the layer alone. Atoms count as bonded within 1.22 times the sum of their covalent radii plus 0.1 Å, and hollows of different stacking aren't told apart. Wavenumbers are with the slab held still, so by the reduced mass the stretch of a bond to one of its atoms is too low, by up to about half where that atom is much the lighter. The layer is held still too, so the stretch of a heavy atom's bond to one of its light atoms can be several times too low. The layer's copies are spectators, and whatever the equation names is added to them. Every structure has that same count, which stay whole on the slab but are arranged anew, and its energy is taken against the layer alone, as its own search arranged it, which needn't be the lowest way. What is added can squeeze the spectators into the rest of a small cell, which can cost more than on a wide face at this coverage. Only a metal atom that is added, bare or in a complex, may bond to spectators, and not if one of its ligands is their like. Any other bond to one counts as another species, and so as another step. Whether such a layer would form, or last at a process's temperature, isn't tested here.", "the_layer_alone_in_rev-vdW-DF2": {"copies_by_their_bonds": {"I to 3 Mo": 6, "I to 4 Mo": 1}}, "known_errors": ["Against 9 binding energies of H, O and small molecules on Ru, Rh and Ir, derived from measurements, the mean absolute error was 0.33 eV (29% of the mean size) in rev-vdW-DF2, 0.49 (43%) in r²SCAN+rVV10, 0.33 (29%) in optB88-vdW and 0.29 (25%) in RPBE. In rev-vdW-DF2, all of them were too strong. RPBE's error is mostly that of NH₃ and two alkanes, which it binds too weakly or not at all. In rev-vdW-DF2, 7 differences between them of over 0.2 eV (0.61 on average) were 25% off, and 100% had the right sign. So rev-vdW-DF2 missed our pass mark (0.2 eV and 25%, with differences under 50% off and 85% right in sign). Trends between faces are barely tested. No measured case had a halogen, a precursor or a large ligand, or was on Mo or a compound.", "In all 26 whole reactions that were checked against tabulated enthalpies (of metal halides, carbonyls and RuO₄), all four methods put the way from the gaseous precursor to the film too far uphill, by a mean 1.6 to 1.9 eV a molecule (47% to 57% of the mean size). Their spread doesn't show this error, and how it's shared among the steps is unknown.", "That check is of clean faces. Among spectators only two values were checked, water's binding among O on Ru and CO's barrier to burning among O on Rh (with 0.44 of a layer, against the measured 0.5), and the mean absolute error was 0.18 eV (20% of the mean size) in rev-vdW-DF2, 0.33 (37%) in r²SCAN+rVV10, 0.18 (21%) in optB88-vdW and 0.27 (30%) in RPBE. These are too few for a pass.", "A lower arrangement may exist. A fragment that is no step's reactant has seldom had such a start.", "Of 161 random states and tops on covered faces, a search twice as long from another seed found one lower by over 0.1 eV for 29 (18%), by 1.12 eV at most, and only a higher one for 25. It found one for 1 of the 2 that had none.", "In 14 random cases with no spin in the narrower cells, VASP's r²SCAN+rVV10 gave the saddles' heights over their two ends within 0.008 eV of this program's on average (1.0% of their mean size), and 0.04 eV at worst."], "search": "The learned potential PET-MAD relaxed 56 starts, and then 32 changes to the lowest. One more had DFT's state on the clean face, held while the spectators settled. Another learned potential relaxed the lowest again. DFT relaxed 4 of the proposed structures.", "reaction": "Mo(solid) + HCl(g) → MoCl* + 0.5 H2(g)", "its_energy_eV": {"covered": {"rev-vdW-DF2": -0.11, "r²SCAN+rVV10": -0.15, "optB88-vdW": -0.23, "RPBE": 0.33, "range": "0.56 eV, 273% of their mean size (0.12 eV without RPBE)", "signs": "differ, but only by RPBE's"}, "clean": {"rev-vdW-DF2": -0.73, "r²SCAN+rVV10": -0.8, "optB88-vdW": -0.87, "RPBE": -0.45}}, "rise_from_the_clean_face_eV": {"rev-vdW-DF2": 0.62, "r²SCAN+rVV10": 0.66, "optB88-vdW": 0.64, "RPBE": 0.78, "range": "0.16 eV, 24% of their mean size (0.04 eV without RPBE)", "signs": "agree"}, "in_rev-vdW-DF2": {"bonded": "Mo to 4 Mo; Mo to a spectator's I (×2)", "bonded_on_the_clean_face": "Mo to 4 Mo; Cl to 1 Mo", "bonds_to_the_slab_Å": {"Mo1–Mo(s)": [2.39, 2.54, 2.76, 3.23]}, "own_bonds_Å": {"Mo1–Cl2": 2.34}, "bader_charge_e": -0.06, "bader_charges_e": {"Mo1": 0.54, "Cl2": -0.6}, "work_function_eV": {"the_layer_alone": 4.12, "with_it": 4.5}, "wavenumbers_cm-1": "55 66 122 131 190 333", "to_the_nearest_spectators_Å": ["Mo1–I(l) 2.76", "Mo1–I(l) 3.22", "Cl2–I(l) 3.87"], "structure_Å": "Mo1 0.00 0.00 1.77; Cl2 1.15 0.65 3.70; Mo(s) -1.50 -1.30 -0.15; Mo(s) -2.38 1.30 0.01; Mo(s) 1.20 -1.30 -0.06; Mo(s) 0.32 1.33 -0.19; I(l) -2.60 -0.65 2.43; I(l) 1.14 -2.97 2.26; I(l) 4.49 1.91 2.21"}, "run_times": ["a search for a fragment's layers with the learned potential PET-MAD (74 atoms): 528 s on 16 vCPUs (AMD EPYC).", "anneals by molecular dynamics, and relaxations with a learned potential, and not DFT (71 atoms): 73 s on one shared H100.", "relaxations with a learned potential, and not DFT, 2 runs (71 to 73 atoms): 1 s each on one shared H100.", "rev-vdW-DF2 relaxation of a slab in our DFT code, 8 runs (71 to 73 atoms): 49 to 192 s each on 16 vCPUs (AMD EPYC, Intel Xeon).", "rev-vdW-DF2 single point on a slab in our DFT code, with a search for lower electronic states, 5 runs (71 to 73 atoms): 24 to 433 s each on 16 vCPUs (AMD EPYC, Intel Xeon).", "a search for a fragment's poses with the learned potential PET-MAD (66 atoms): 80 s on 16 vCPUs (AMD EPYC).", "a search for a fragment's poses among spectators with the learned potential PET-MAD (73 atoms): 205 s on 16 vCPUs (AMD EPYC).", "a search for spectators' places around a held fragment with the learned potential PET-MAD (73 atoms): 70 s on 16 vCPUs (AMD EPYC).", "r²SCAN+rVV10 single point on a slab in our DFT code, with a search for lower electronic states, 2 runs (71 to 73 atoms): 148 to 271 s each on 16 vCPUs (AMD EPYC).", "optB88-vdW single point on a slab in our DFT code, with a search for lower electronic states, 2 runs (71 to 73 atoms): 50 to 72 s each on 16 vCPUs (AMD EPYC).", "RPBE single point on a slab in our DFT code, with a search for lower electronic states, 2 runs (71 to 73 atoms): 38 to 43 s each on 16 vCPUs (AMD EPYC).", "rev-vdW-DF2 force constants of an adsorbate by finite differences in our DFT code (73 atoms): 190 s on 16 vCPUs (AMD EPYC)."]}